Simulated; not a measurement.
{"formula": "Na2PdH4", "space_group": "I4/mmm", "property": "dielectric response", "method": {"name": "r²SCAN perturbation theory, at 0 K", "program": "dft", "known_error": "In our tests against measurements, in r²SCAN, electronic permittivities under 5, in transition metals' compounds, were typically 10% off (4 crystals), and static ones under 20 were 4% off (85, mostly measured at room temperature)."}, "notes": ["The indices and the reflectance, at normal incidence, hold well below the gap and above the vibrations, and the polarisability is by Clausius and Mossotti's relation. A single permittivity is a mean over directions, and the single index and the reflectance follow from the mean electronic permittivity. The principal indices are listed lowest first, and the birefringence is their spread.", "Tensors have x along a and y in the plane of a and b, and a Born tensor is that of the atom at its site's listed position, with a row for each direction of the field.", "The listed frequencies are harmonic, at Γ and transverse, with each degenerate set given once. Stability away from Γ wasn't calculated.", "The remaining notes are on the crystal's structure and ground state.", "The gap in r²SCAN is typically 20 to 30% too narrow, by our tests."], "values": {"static_permittivity": 6.57, "electronic_permittivity": 3.32, "ionic_permittivity": 3.25, "refractive_index": 1.82, "principal_refractive_indices": [1.798, 1.836, 1.836], "birefringence": 0.038, "reflectance_below_the_gap": 0.085, "electronic_polarisability_Å3_per_formula_unit": 9.44, "static_permittivity_tensor": [[6.85, 0, 0], [0, 6.85, 0], [0, 0, 6.01]], "electronic_permittivity_tensor": [[3.37, 0, 0], [0, 3.37, 0], [0, 0, 3.23]], "born_charges_e": [{"site": "Na", "mean": 1.01, "tensor": [[1.0, 0, 0], [0, 1.0, 0], [0, 0, 1.03]]}, {"site": "Pd", "mean": -0.54, "tensor": [[-0.31, 0, 0], [0, -0.31, 0], [0, 0, -1.01]]}, {"site": "H", "mean": -0.37, "tensor": [[-0.43, -0.46, 0], [-0.46, -0.43, 0], [0, 0, -0.26]]}], "infrared_active_frequencies_cm-1": [146, 150, 811, 867, 1604], "permittivity_that_each_adds": [2.1, 0.85, 0.07, 0.01, 0.21], "other_optical_frequencies_cm-1": [145, 193, 423, 496, 816, 882, 1892, 1912], "highest_polar_longitudinal_frequency_cm-1": 1679}, "structure": {"cell": {"a": 5.274, "c": 6.511}, "sites": [["Na", "4d", 0, 0.5, 0.25], ["Pd", "2a", 0, 0, 0], ["H", "8h", 0.22, 0.22, 0]], "relaxed_in": "r²SCAN", "starting_structure": "a calculated one from the Materials Project"}, "ground_state": {"method": "r²SCAN", "program": "dft", "energy_above_hull_meV_per_atom": 0, "magnetic_order": "none"}, "notes_on_the_results": {"notes": ["Of the 3.25 that the ions add to the mean permittivity, 2.10 comes from the vibration at 146 cm⁻¹ (kinetic energy 70% Na and 29% Pd) and 0.85 from that at 150 cm⁻¹ (70% Na and 30% Pd). The polar vibrations' mean frequency, weighted by what each adds and taken over inverse squares, is 154 cm⁻¹.", "The lowest optical vibration's kinetic energy is 99% Na, and the highest one's 100% H.", "The structure's symmetry forbids piezoelectricity."]}, "run_times": {"this_property": ["r²SCAN DFPT Γ-point phonons, permittivity and Born charges with their ground state (7 atoms, 192 k-points, further k-points of its own for the field's response): 6 s on 16 vCPUs (AMD EPYC)."]}}